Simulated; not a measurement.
{"formula": "V8Mo4Cr", "space_group": "C2/m", "property": "plasma frequency and Fermi velocity", "method": {"name": "r²SCAN", "program": "The DFT code and BoltzTraP2 26.3.1", "known_error": "In our tests on 28 metals, its plasma frequencies missed the measured ones by 13% in the median and were mostly too high, most of all in the magnets Fe and FeSn, at 1.7 and 2.6 times the measured."}, "notes": ["BoltzTraP2 interpolated the bands from 14054 irreducible k-points. The sums over the Fermi surface are at 300 K, without spin–orbit coupling. The plasma frequency is Drude's, unscreened. All electrons are taken to have one mean free path λ, which isn't calculated. Correlations that make electrons heavier are left out.", "The remaining notes are on the crystal's structure and ground state.", "r²SCAN puts the magnetic metals Cr, Fe and Co too low in energy beside many of their compounds, so one that has been made can seem unstable, most of all where that element is among its competing phases."], "values": {"plasma_frequency_eV": 4.6, "rms_fermi_velocity_1e5_m_per_s": 3.27, "resistivity_times_mean_free_path_1e-16_ohm_m2": 8.66, "lowest_plasma_frequency_eV": 4.26, "highest_plasma_frequency_eV": 4.98, "resistivity_times_mean_free_path_along_best_axis_1e-16_ohm_m2": 7.52, "resistivity_times_mean_free_path_along_worst_axis_1e-16_ohm_m2": 9.86}, "structure": {"cell": {"a": 9.028, "b": 4.306, "c": 9.795, "beta": 110.02}, "sites": [["V", "4i", 0.0794, 0, 0.7767], ["V", "4i", 0.2332, 0, 0.3073], ["V", "4i", 0.3057, 0, 0.074], ["V", "4i", 0.4585, 0, 0.6201], ["Mo", "4i", 0.1509, 0, 0.5377], ["Mo", "4i", 0.3849, 0, 0.8484], ["Cr", "2a", 0, 0, 0]], "relaxed_in": "r²SCAN", "starting_structure": "a calculated one from the Alexandria database"}, "ground_state": {"method": "r²SCAN", "program": "dft", "energy_above_hull_meV_per_atom": 31, "magnetic_order": "none"}, "notes_on_the_results": {"notes": ["The plasma frequency is 4.98 eV along b, 4.53 at 10° from [101] and 4.26 at 5° from [10−1], with a root mean square of 4.60. On their own k-mesh, these sums have 1.05 states per eV and atom at the Fermi level.", "The resistivity times λ is 7.52 × 10⁻¹⁶ Ω m² along b, 8.93 at 12° from [101] and 9.86 at 7° from [10−1], with a harmonic mean of 8.66."]}, "run_times": {"this_property": ["r²SCAN single point with band energies, 32 runs (13 atoms, 288 k-points): from 16 s (bands at 148 k-points) to 42 s (bands at 1,004 k-points) on 16 vCPUs (AMD EPYC), summing to 18 min.", "BoltzTraP2, band interpolation and Boltzmann transport, 4 runs (13 atoms): from 4 s (11 bands, 148 irreducible k-points) to 31 s (12 bands, 2,658 irreducible k-points) on 4 vCPUs (AMD EPYC), summing to 47 s.", "BoltzTraP2, band interpolation and Boltzmann transport, 2 runs (13 atoms, 12 bands): 1.8 min (6,860 irreducible k-points) and 11 min (14,054 irreducible k-points) on 32 vCPUs.", "Together these used 12 vCPU-hours."]}}